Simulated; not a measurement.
{"material": "amorphous SiO₂/largely crystalline HfO₂ with an oxide layer of 75% Nb and 25% Ta", "family": "dipole layers between amorphous silica and largely crystalline hafnia", "design": {"dopant": "Ta", "codopant": "Nb", "share": 75}, "added_cations_1e14_per_cm2": {"Nb": 5.44, "Ta": 1.81}, "method": "Learned potentials made this structure. NEP89 quenched the two films, and PET-MAD relaxed them, and then, with every mass set to 25 u, melted the middle of the stack at 5000 K, held it at 3200 K for 4.5 ps, cooled it to 1400 K in 9 ps and then to 100 K, and relaxed it. r²SCAN at 500 eV (PAW, Γ point, dipole correction) then relaxed it for up to 12 steps, towards 0.12 eV/Å. Atoms tagged 0 stayed where the potentials put them, and those tagged 2 moved as one body. The undoped stacks' and crystalline oxides' values were calculated beforehand in the DFT code, with the same PAW files. A threshold shift is the vacuum step of a blank, which is the same stack with a layer of HfO₂, less this stack's.", "check_against_measurements": "This method missed its check: for six elements, differences between mean shifts were 0.32 V off, where 0.25 was allowed and predicting no change gives 0.44. That supports a large change's direction, and not its size. The other quantities are unchecked. No measured shift was compared for Nb.", "limits": "There is no silicon channel, gate metal or fixed charge, and the layer was put at the interface by hand. The potentials have no explicit long-range electrostatics. PET-MAD's energies favour large dipoles more than r²SCAN's do, so it probably exaggerates differences between layers. The slab's free faces can set its gap. The melt's height is fixed by an assumed volume for each oxide, which the added thickness mostly repeats.", "note": "This is one small glass. Its step scatters from glass to glass by 0.6 to 1.2 V, depending on the layer, so only the mean of many is a prediction. A state's shares are as the DFT code divides it among the atoms, and another division would give other shares.", "zero_of_the_shifts": "The blank only adds HfO₂ to HfO₂, which should shift nothing, yet its vacuum step lies 0.26 ± 0.05 V from that of the stack with no layer, for an unknown cause. So the zero of these shifts is unsure by about that much, and those from the blank were mostly more negative than the measured ones.", "threshold_shift_of_all_cells_V": {"mean": -0.292, "standard_error": 0.065, "cells": 128, "mean_from_the_stack_with_no_layer": -0.027}, "r2SCAN": {"vacuum_step_hafnia_less_silica_eV": -1.427, "slab_gap_eV": 2.869, "highest_filled_state_shares": {"O": 0.95, "Si": 0.0, "Hf": 0.05, "Nb": 0.0, "Ta": 0.0}, "lowest_empty_state_shares": {"O": 0.3, "Si": 0.0, "Hf": 0.01, "Nb": 0.67, "Ta": 0.01}, "threshold_shift_V": 0.012, "largest_force_left_eV_per_angstrom": 0.295, "dopants": {"Nb": {"effective_coordination_number": 5.09, "oxygen_bond_angstrom": 1.944, "share_of_its_oxygens_on_Si": 0.12, "share_of_its_oxygens_on_Hf": 0.54}, "Ta": {"effective_coordination_number": 5.31, "oxygen_bond_angstrom": 1.96, "share_of_its_oxygens_on_Si": 0.18, "share_of_its_oxygens_on_Hf": 0.45}}, "Si_O_Si_bridges": 45, "oxygens_on_one_Si": 6, "O_O_bonds": 0}, "structure_from_the_learned_potentials": {"cell_angstrom": [10.5, 10.5, 30.0], "elements": "O O O O O Si Si O Si Si Si O Si Si O O O Si O Si Si O O Si Si Si O O O O O Si O O O O O O O O Si O O O Si O O O O O O O O Si O O O Si Si O Si Si Si O Si O Si O O O O O Hf O O O Hf O Hf O O O O O O O Hf O O O Hf Hf O O O O Hf O O O O O O Hf Hf O Hf O Hf O O Hf O O Hf Hf O O Hf O Hf O Hf O Hf O Hf O O Hf O Hf O O Hf O O O O O O O Hf Hf Nb Nb O O Ta O O O Nb O O O Ta Nb O O O O O O O Nb Nb O O O O O", "tags": "1010110000001111001011010011000100110011101000010101110010110100101101102112222212121122122122212121111111122221112221122112111222121212212112111111111111111111111111111111", "positions_angstrom": [[9.661, 7.993, 10.946], [6.463, 9.793, 5.377], [8.202, 6.246, 12.322], [7.145, 3.904, 5.758], [6.172, 2.057, 13.385], [9.452, 0.812, 9.182], [5.062, 9.721, 6.215], [4.737, 3.018, 6.301], [2.286, 0.317, 6.295], [1.471, 7.931, 7.564], [6.609, 5.971, 8.65], [3.157, 4.156, 8.031], [1.67, 5.435, 12.312], [9.498, 7.204, 12.358], [1.208, 8.064, 9.151], [1.532, 4.401, 13.595], [5.326, 6.929, 8.276], [5.747, 4.28, 6.493], [2.828, 6.543, 12.559], [3.699, 2.698, 7.491], [0.461, 8.789, 10.386], [4.75, 2.932, 11.291], [3.79, 0.089, 5.659], [5.746, 3.316, 12.508], [8.681, 3.822, 6.326], [6.807, 9.943, 8.644], [10.359, 10.222, 9.954], [4.228, 8.446, 11.489], [4.597, 8.189, 6.105], [6.177, 4.528, 8.044], [0.676, 4.201, 8.67], [3.992, 1.955, 10.235], [8.748, 3.639, 7.946], [8.982, 10.395, 5.438], [9.31, 8.181, 13.613], [6.756, 5.9, 10.227], [1.889, 9.407, 7.006], [8.011, 6.479, 7.93], [9.777, 2.235, 9.88], [7.821, 0.609, 9.219], [2.116, 4.01, 9.403], [4.516, 2.015, 8.71], [6.904, 9.321, 20.754], [9.978, 0.842, 7.654], [9.97, 1.032, 6.038], [5.452, 10.163, 7.754], [8.366, 7.775, 5.615], [0.271, 6.22, 12.435], [2.732, 6.909, 7.312], [1.59, 8.793, 11.55], [0.962, 0.732, 5.431], [2.923, 8.804, 13.781], [2.47, 2.54, 10.06], [2.874, 8.147, 12.307], [9.45, 2.54, 5.679], [2.49, 1.681, 7.168], [7.106, 3.921, 11.905], [7.912, 9.303, 5.956], [5.17, 9.702, 11.144], [6.206, 9.256, 9.977], [9.066, 6.73, 6.67], [7.815, 5.169, 11.202], [4.341, 6.862, 6.966], [4.889, 5.607, 6.061], [6.408, 0.496, 13.723], [9.337, 5.275, 5.988], [9.712, 3.711, 9.227], [6.046, 10.12, 12.418], [0.046, 7.358, 7.0], [2.005, 4.907, 10.785], [9.116, 4.706, 10.352], [7.828, 9.237, 7.59], [9.596, 9.356, 23.083], [1.572, 9.404, 20.703], [6.785, 4.189, 18.68], [0.208, 0.606, 22.803], [6.927, 7.605, 24.174], [5.776, 2.355, 24.613], [4.336, 2.354, 23.093], [2.968, 9.347, 24.556], [9.396, 9.326, 20.969], [0.523, 5.856, 24.619], [1.034, 2.988, 16.528], [5.776, 5.859, 24.613], [4.989, 6.1, 17.228], [9.285, 2.388, 20.927], [6.928, 4.106, 24.179], [2.966, 5.85, 24.567], [4.112, 9.219, 20.916], [0.209, 4.104, 22.806], [9.593, 2.356, 23.086], [2.693, 7.637, 20.562], [2.93, 0.604, 22.608], [5.456, 4.104, 22.797], [2.967, 2.346, 24.572], [1.443, 5.916, 20.895], [9.594, 5.856, 23.082], [4.048, 2.275, 20.883], [0.524, 2.353, 24.623], [0.279, 8.651, 15.982], [6.828, 2.487, 20.598], [3.99, 0.502, 18.89], [7.963, 0.203, 14.071], [5.42, 9.405, 19.369], [7.978, 7.596, 20.511], [7.913, 8.791, 16.073], [0.103, 9.319, 19.316], [5.457, 7.602, 22.788], [4.339, 5.852, 23.093], [2.933, 7.592, 22.607], [8.215, 2.359, 24.551], [5.394, 5.789, 19.324], [1.844, 5.076, 18.676], [1.594, 2.512, 20.179], [1.676, 7.601, 24.192], [1.674, 4.101, 24.199], [8.184, 4.106, 22.594], [9.257, 0.331, 18.907], [5.349, 2.353, 19.165], [8.183, 0.61, 22.594], [6.924, 0.606, 24.176], [9.415, 5.843, 20.955], [2.554, 0.768, 20.34], [8.215, 9.356, 24.544], [10.401, 1.573, 17.611], [6.499, 0.583, 19.049], [4.501, 0.448, 16.635], [2.931, 4.093, 22.615], [0.525, 9.353, 24.62], [4.34, 9.352, 23.085], [1.375, 7.59, 18.818], [1.676, 0.602, 24.194], [5.864, 6.925, 15.049], [0.212, 7.606, 22.798], [8.145, 4.051, 20.43], [5.776, 9.356, 24.606], [8.216, 5.859, 24.546], [1.265, 0.372, 18.621], [8.186, 7.603, 22.591], [2.854, 7.98, 16.382], [4.091, 5.904, 20.971], [5.454, 0.606, 22.791], [8.014, 0.705, 20.467], [2.692, 4.13, 20.453], [1.76, 9.433, 15.15], [5.096, 5.216, 15.254], [4.17, 0.431, 10.735], [6.55, 7.637, 18.859], [6.609, 7.677, 16.719], [1.044, 5.988, 16.472], [0.512, 10.223, 14.011], [5.362, 9.167, 17.273], [0.2, 5.998, 19.365], [9.459, 4.471, 15.573], [9.437, 7.56, 19.06], [8.667, 2.638, 17.513], [9.32, 9.638, 14.898], [2.862, 6.476, 17.317], [5.438, 0.155, 14.949], [3.881, 7.346, 18.938], [6.534, 4.166, 15.869], [4.228, 4.123, 19.124], [7.809, 6.257, 17.062], [9.435, 4.698, 18.739], [5.046, 4.404, 13.53], [8.069, 4.313, 17.008], [0.838, 4.467, 15.463], [2.608, 0.34, 16.029], [9.804, 0.538, 16.158], [3.269, 5.104, 15.809], [6.901, 5.824, 20.683], [5.083, 2.191, 17.174]]}, "structure_after_r2SCAN": {"cell_angstrom": [10.5, 10.5, 30.0], "elements": "O O O O O Si Si O Si Si Si O Si Si O O O Si O Si Si O O Si Si Si O O O O O Si O O O O O O O O Si O O O Si O O O O O O O O Si O O O Si Si O Si Si Si O Si O Si O O O O O Hf O O O Hf O Hf O O O O O O O Hf O O O Hf Hf O O O O Hf O O O O O O Hf Hf O Hf O Hf O O Hf O O Hf Hf O O Hf O Hf O Hf O Hf O Hf O O Hf O Hf O O Hf O O O O O O O Hf Hf Nb Nb O O Ta O O O Nb O O O Ta Nb O O O O O O O Nb Nb O O O O O", "tags": "1010110000001111001011010011000100110011101000010101110010110100101101102112222212121122122122212121111111122221112221122112111222121212212112111111111111111111111111111111", "positions_angstrom": [[9.726, 7.971, 11.042], [6.463, 9.793, 5.377], [8.282, 6.208, 12.359], [7.145, 3.904, 5.758], [6.412, 1.983, 13.18], [9.442, 0.818, 9.184], [5.062, 9.721, 6.215], [4.737, 3.018, 6.301], [2.286, 0.317, 6.295], [1.471, 7.931, 7.564], [6.609, 5.971, 8.65], [3.157, 4.156, 8.031], [1.798, 5.431, 12.224], [9.612, 7.138, 12.436], [1.19, 8.079, 9.15], [1.81, 4.316, 13.431], [5.326, 6.929, 8.276], [5.747, 4.28, 6.493], [2.871, 6.592, 12.54], [3.699, 2.698, 7.491], [0.469, 8.795, 10.404], [4.799, 2.892, 11.244], [3.79, 0.089, 5.659], [5.905, 3.25, 12.358], [8.681, 3.822, 6.326], [6.807, 9.943, 8.644], [10.32, 10.213, 9.973], [4.25, 8.396, 11.349], [4.597, 8.189, 6.105], [6.177, 4.528, 8.044], [0.676, 4.201, 8.67], [3.992, 1.93, 10.225], [8.748, 3.639, 7.946], [8.982, 10.395, 5.438], [9.571, 8.054, 13.75], [6.808, 5.961, 10.227], [1.889, 9.407, 7.006], [8.011, 6.479, 7.93], [9.766, 2.247, 9.881], [7.807, 0.623, 9.215], [2.131, 4.005, 9.372], [4.516, 2.015, 8.71], [7.299, 9.357, 20.451], [9.978, 0.842, 7.654], [9.97, 1.032, 6.038], [5.452, 10.163, 7.754], [8.366, 7.775, 5.615], [0.347, 6.094, 12.435], [2.732, 6.909, 7.312], [1.635, 8.826, 11.534], [0.962, 0.732, 5.431], [3.128, 8.882, 13.69], [2.474, 2.54, 10.065], [2.94, 8.184, 12.251], [9.45, 2.54, 5.679], [2.49, 1.681, 7.168], [7.229, 3.866, 11.702], [7.912, 9.303, 5.956], [5.196, 9.655, 11.073], [6.243, 9.19, 9.932], [9.066, 6.73, 6.67], [7.896, 5.214, 11.157], [4.341, 6.862, 6.966], [4.889, 5.607, 6.061], [6.665, 0.427, 13.523], [9.337, 5.275, 5.988], [9.719, 3.719, 9.216], [6.115, 10.023, 12.323], [0.046, 7.358, 7.0], [2.124, 4.97, 10.692], [9.199, 4.796, 10.295], [7.828, 9.237, 7.59], [10.014, 9.381, 22.743], [1.957, 9.44, 20.245], [7.108, 4.239, 18.416], [0.626, 0.631, 22.464], [7.345, 7.63, 23.834], [6.194, 2.381, 24.273], [4.754, 2.379, 22.754], [3.386, 9.372, 24.216], [9.817, 9.359, 20.566], [0.941, 5.881, 24.279], [1.4, 3.035, 16.369], [6.194, 5.884, 24.273], [5.314, 6.119, 16.956], [9.697, 2.392, 20.557], [7.346, 4.132, 23.839], [3.384, 5.876, 24.227], [4.494, 9.225, 20.613], [0.627, 4.129, 22.467], [10.011, 2.381, 22.746], [3.041, 7.683, 20.252], [3.348, 0.629, 22.268], [5.874, 4.129, 22.458], [3.385, 2.371, 24.232], [1.837, 5.941, 20.564], [10.012, 5.881, 22.742], [4.448, 2.302, 20.553], [0.942, 2.378, 24.283], [0.525, 9.123, 16.348], [7.237, 2.506, 20.295], [4.324, 0.501, 18.587], [8.239, 0.089, 13.737], [5.788, 9.443, 19.098], [8.387, 7.647, 20.184], [8.209, 8.902, 16.009], [0.495, 9.349, 18.788], [5.875, 7.627, 22.448], [4.757, 5.877, 22.753], [3.351, 7.617, 22.268], [8.633, 2.385, 24.211], [5.786, 5.82, 19.056], [2.234, 5.102, 18.344], [1.967, 2.584, 19.981], [2.094, 7.626, 23.853], [2.092, 4.126, 23.859], [8.602, 4.131, 22.254], [9.545, 0.277, 18.466], [5.749, 2.435, 18.88], [8.601, 0.635, 22.254], [7.342, 0.632, 23.837], [9.827, 5.866, 20.62], [2.888, 0.826, 20.021], [8.633, 9.382, 24.204], [10.608, 1.658, 17.297], [6.84, 0.621, 18.745], [4.836, 0.508, 16.447], [3.349, 4.119, 22.275], [0.943, 9.379, 24.28], [4.758, 9.377, 22.745], [1.755, 7.57, 18.49], [2.094, 0.627, 23.855], [6.166, 6.971, 14.789], [0.63, 7.632, 22.459], [8.542, 4.052, 20.093], [6.194, 9.381, 24.267], [8.634, 5.885, 24.206], [1.562, 0.555, 18.316], [8.604, 7.629, 22.252], [3.081, 7.991, 16.166], [4.496, 5.928, 20.665], [5.872, 0.631, 22.452], [8.418, 0.702, 20.113], [3.081, 4.179, 20.153], [2.065, 9.454, 15.184], [5.395, 5.26, 15.024], [4.202, 0.403, 10.704], [6.9, 7.672, 18.584], [6.893, 7.71, 16.471], [1.301, 6.043, 16.214], [0.774, 10.026, 13.946], [5.62, 9.147, 17.032], [0.547, 6.026, 19.042], [9.765, 4.402, 15.342], [9.807, 7.55, 18.707], [8.878, 2.695, 17.449], [9.555, 9.736, 14.813], [3.183, 6.446, 17.109], [5.833, 0.107, 14.835], [4.228, 7.34, 18.651], [6.847, 4.206, 15.579], [4.594, 4.17, 18.813], [8.095, 6.259, 16.795], [9.818, 4.738, 18.384], [5.251, 4.368, 13.365], [8.387, 4.349, 16.714], [1.168, 4.472, 15.271], [2.953, 0.448, 15.776], [9.912, 0.922, 15.689], [3.551, 5.126, 15.58], [7.326, 5.86, 20.373], [5.437, 2.257, 16.899]]}, "run_times": ["melt and quench of 2 cells with the learned potential PET-MAD, 64 runs (172 atoms): 2,526 to 6,703 s each on 4 vCPUs (AMD EPYC, Intel Xeon).", "r²SCAN relaxation, 128 runs (172 atoms): 105 to 1,336 s each on 16 vCPUs (AMD EPYC, Intel Xeon).", "HSE06 single point, 4 runs (172 atoms): 536 to 884 s each on 16 vCPUs (AMD EPYC)."]}